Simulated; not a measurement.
{"formula": "KNa2TlCl4", "space_group": "P2/m", "property": "effective masses", "method": {"name": "r²SCAN+rVV10 without spin–orbit coupling or phonons, as the bare bands' conductivity masses, averaged over each edge's carriers at 300 K", "program": "The DFT code and BoltzTraP2 26.3.1", "known_error": "Without spin–orbit coupling, masses in compounds of Tl, Pb, Bi, Po or At can be far off, and in our tests on two lead chalcogenides were about four times the measured ones or more."}, "notes": ["A carrier's mass is the harmonic mean over directions.", "The distance to the next band is the least at one k-point, among the states within 0.1 eV of the edge.", "Spin–orbit coupling on its heavy atoms can change the masses markedly.", "Coordinates of k are in the reciprocal axes of the conventional cell.", "The remaining notes are on the crystal's structure and ground state.", "Without spin–orbit coupling, the gap in r²SCAN+rVV10 of a halide of Tl or Pb is typically about 10% too narrow.", "With spin–orbit coupling a gap in r²SCAN+rVV10 is usually too narrow, so it needn't be nearer the real one than the gap without."], "values": {"electron_mass_mₑ": 0.81, "electron_masses_by_direction_mₑ": {"along b": 0.57, "at 9° from [101]": 0.62, "at 12° from [10−1]": 3.1}, "electron_density_of_states_mass_mₑ": 0.98, "effective_density_of_conduction_states_at_300_K_per_cm3": 2.4e+19, "conduction_bottom_at": "zone-boundary point k = (0.5, 0.5, −0.5)", "distance_to_the_next_conduction_band_eV": 1.04, "hole_mass_mₑ": 1.6, "hole_masses_by_direction_mₑ": {"at 12° from the normal to the ab plane": 0.67, "along b": 4.4, "at 12° from a": 6.2}, "hole_density_of_states_mass_mₑ": 3.1, "effective_density_of_valence_states_at_300_K_per_cm3": 1.4e+20, "valence_top_at": "zone-boundary point k = (0, 0, 0.5)", "distance_to_the_next_valence_band_eV": 1.1}, "structure": {"cell": {"a": 7.165, "b": 4.131, "c": 7.454, "beta": 108.63}, "sites": [["K", "1a", 0, 0, 0], ["Na", "1f", 0, 0.5, 0.5], ["Na", "1g", 0.5, 0, 0.5], ["Tl", "1e", 0.5, 0.5, 0], ["Cl", "2m", 0.2335, 0, 0.7133], ["Cl", "2n", 0.2566, 0.5, 0.2819]], "relaxed_in": "r²SCAN+rVV10", "starting_structure": "a calculated one from the Alexandria database"}, "ground_state": {"method": "r²SCAN+rVV10", "program": "dft", "energy_above_hull_meV_per_atom": 28, "magnetic_order": "none"}, "run_times": {"this_property": ["r²SCAN+rVV10 single point with band energies, 5 runs (8 atoms, 50 k-points): from 5 s (bands at 78 k-points) to 13 s (bands at 320 k-points) on 16 vCPUs, summing to 42 s.", "BoltzTraP2, band interpolation and Boltzmann transport (8 atoms, 2 bands, 593 irreducible k-points): 4 s on 4 vCPUs (AMD EPYC).", "Together these used 11 vCPU-minutes."]}}